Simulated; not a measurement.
{"formula": "AgNiS4", "space_group": "P2/c", "property": "magnetic ground state among collinear orders", "method": {"name": "r²SCAN", "program": "dft", "known_error": "On metals of V to Ni other than oxides and halides in our tests, it told rightly whether a magnet has a net moment or is an antiferromagnet in 82 of 96, made strong magnets' net moments 14% too large on average, and gave moments to 13 of 22 that have no magnetic order. Its competing phases and elements may have used any of our builds. Put on one zero, their energies agreed within 0.13 meV per atom in nine of ten, but about one magnetic run in fifty ended in another state."}, "caution": "Some of these results are doubtful; see the notes after them.", "structure": {"cell": {"a": 7.715, "b": 3.974, "c": 8.444, "beta": 119.4}, "sites": [["Ag", "2e", 0, 0.0482, 0.25], ["Ni", "2b", 0.5, 0.5, 0], ["S", "4g", 0.2405, 0.4193, 0.7314], ["S", "4g", 0.3065, 0.171, 0.5518]], "relaxed_in": "r²SCAN", "starting_structure": "a calculated one from the Alexandria database"}, "values": {"magnetic_order": "none", "kind_of_order_is_decided_in_this_method": true, "net_moment_μB_per_formula_unit": 0.0, "list_of_orders": [{"order": "parallel spins (0.2 μB on Ni)", "energy_meV_per_magnetic_atom": -2.2}, {"order": "no moments", "energy_meV_per_magnetic_atom": 0}]}, "ground_state": {"method": "r²SCAN", "program": "dft", "energy_above_hull_meV_per_atom": 124}, "notes_on_the_results": {"notes": ["By their coarse meshes of k-points, the list's energies can be several meV off.", "This is the lowest state found from eight collinear starts. The list's distances and energies, per Ni, are from rougher runs with fewer k-points, on the structure relaxed from parallel spins. With the two compared states relaxed and with the full k-points, the lowest of them loses its moments."]}}